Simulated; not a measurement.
{"formula": "Li2PbNpCl8", "space_group": "P-1", "property": "effective masses", "method": {"name": "r²SCAN+rVV10 without spin–orbit coupling or phonons, as the bare bands' conductivity masses, averaged over each edge's carriers at 300 K", "program": "The DFT code and BoltzTraP2 26.3.1", "known_error": "We have no test on magnets or on bands as narrow as its electrons', whose masses depend strongly on the functional, and whose real carriers often hop as small polarons."}, "notes": ["A carrier's mass is the harmonic mean over directions.", "The distance to the next band is the least at one k-point, among the states within 0.1 eV of the edge.", "A density-of-states mass is that of one band with both spins which would hold as many carriers.", "The moments are held in their order, which a real crystal may have lost at 300 K. Another order, even of nearly the same energy, can halve or double a heavy mass.", "Values are capped at 50 mₑ. A heavier mass is only rough, and the interpolation's noise can make it far too light.", "In reality an actinide's 5f bands are much changed by spin–orbit coupling and by correlation, which are left out, so the figures for any edge that is made of them are only a rough guide.", "Coordinates of k are in the reciprocal axes of the conventional cell.", "The remaining notes are on the crystal's structure and ground state.", "A partly filled 5f shell has several states in r²SCAN, and a calculation can end in one that is up to 0.1 eV per atom above the lowest, with another gap and another ranking of the magnetic orders.", "The ground state's moments on neptunium are the spins alone, without the orbital moments that spin–orbit coupling brings. The real moments on neptunium, and their order, may be quite different, or they may vanish.", "r²SCAN puts the filled 5f levels of neptunium too high and the empty ones too low, so the real gap may be much wider than r²SCAN's, as it was by 1.5 to 2 eV in our tests of three dioxides.", "r²SCAN+rVV10 can choose the wrong magnetic order, or give one to a crystal that really has none."], "caution": "Some of these results are doubtful; see the notes after them.", "structure": {"cell": {"a": 6.306, "b": 6.516, "c": 8.456, "alpha": 71.61, "beta": 90.32, "gamma": 79.43}, "sites": [["Li", "2i", 0.4598, 0.3569, 0.1761], ["Pb", "1a", 0, 0, 0], ["Np", "1b", 0, 0, 0.5], ["Cl", "2i", 0.1215, 0.2331, 0.6701], ["Cl", "2i", 0.1009, 0.2633, 0.2089], ["Cl", "2i", 0.3789, 0.7528, 0.5489], ["Cl", "2i", 0.4198, 0.7363, 0.0574]], "relaxed_in": "r²SCAN+rVV10", "starting_structure": "a calculated one from the Alexandria database"}, "values": {"electron_mass_mₑ": 43, "electron_masses_by_direction_mₑ": {"at 10° from [01−1]": 26, "at 10° from the normal to the bc plane": 37, "at 13° from [011]": "over 50"}, "electron_density_of_states_mass_mₑ": 13, "effective_density_of_conduction_states_at_300_K_per_cm3": 1.2e+21, "conduction_bottom_at": "zone-boundary point k = (0.5, 0.5, 0)", "distance_to_the_next_conduction_band_of_its_spin_eV": 0.03, "distance_to_the_conduction_bottom_of_the_other_spin_eV": 0.51, "hole_mass_mₑ": 2.7, "hole_masses_by_direction_mₑ": {"at 4° from c": 1.1, "at 21° from [1−10]": 5.0, "at 17° from [110]": 21}, "hole_density_of_states_mass_mₑ": 2.2, "effective_density_of_valence_states_at_300_K_per_cm3": 8.4e+19, "valence_top_at": "zone-boundary point k = (0.5, 0, −0.5)", "distance_to_the_next_valence_band_of_its_spin_eV": 0.13, "distance_to_the_valence_top_of_the_other_spin_eV": 0.44}, "ground_state": {"method": "r²SCAN+rVV10", "program": "dft", "energy_above_hull_meV_per_atom": 47, "magnetic_order": "ferromagnetic", "kind_of_order_is_decided_in_this_method": false}, "notes_on_the_results": {"notes": ["The conduction band comes within 0.02 eV of its bottom at the zone-boundary point k = (0.5, 0, −0.5) too.", "Electrons, whose edge lies at the zone-boundary point k = (0.5, 0.5, 0): 26.4 mₑ at 10° from [01−1], 37.1 at 10° from the normal to the bc plane and 180 at 13° from [011], with a harmonic mean of 42.7. Their band comes within 0.02 eV of that edge at the zone-boundary point k = (0.5, 0, −0.5), where the gap counts as direct. Their density-of-states mass, that of one band with both spins which would hold as many carriers as all their valleys do, is 13.4 mₑ. At the edge's own wavevector, the next band of its spin lies 0.11 eV higher. Among the states within 0.1 eV of the edge, that vertical distance falls to about 0.03 eV. The other spin's edge lies about 0.51 eV higher.", "The gap of these bands, 1.61 eV, is well under HSE06's, 2.93, so their edges may be other states than the real ones, or have other shapes.", "The remaining notes are on the crystal's structure and ground state.", "The magnetic order is undecided, since the lowest states are too close to rank with confidence.", "The gap depends on the order: in r²SCAN+rVV10 and on the same k-points, another state, with opposed spins and no net moment, has a gap that is 0.10 eV wider."]}, "run_times": {"this_property": ["r²SCAN+rVV10 single point with band energies, 5 runs (12 atoms, 144 k-points, spin-polarised): from 2.6 min (bands at 217 k-points) to 4.5 min (bands at 320 k-points) on 16 vCPUs (Intel Xeon), summing to 18 min.", "BoltzTraP2, band interpolation and Boltzmann transport (12 atoms, 8 bands, 582 irreducible k-points): 11 s on 4 vCPUs (AMD EPYC).", "Together these used 4.7 vCPU-hours."]}}